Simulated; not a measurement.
{"material": "amorphous SiO₂ on GaSb", "family": "amorphous insulators on silicon, germanium and other cubic channels", "design": {"channel": "GaSb", "host": "Si", "guest": null, "share": 0.4, "nitrogen": 0}, "what": "one periodic stack of amorphous SiO₂ and GaSb(001), with two interfaces", "formula": "Ga48O128Sb40Si58", "method": "A stack is periodic, with two abrupt interfaces on GaSb(001), and has no native oxide, interlayer, hydrogen or fixed charge. Both of the channel's faces end in Ga. The insulator has just enough extra anions to take the electrons of the faces' cut bonds. The insulator was melted and quenched between the faces by the learned potential PET-MAD, with every mass set to 25 u, under restraints that keep the channel whole, its back bonds free of anions, the anions apart and the film unpolarised. Then r²SCAN relaxed it for up to about eight steps at one k-point, with the channel's inner planes held, and lined up the two sides by the potentials at their atoms. The insulator's edges are medians over 6 cells of the glass alone, which PET-MAD quenched and r²SCAN relaxed. They are from PBE0 with 1/ε∞ of exact exchange, in one snapshot of PET-MAD's zero-point and 300 K vibrations. The channel's edges are HSE06's at r²SCAN's lattice, with the valence edge raised as spin–orbit coupling raises r²SCAN's. The code is our DFT code, but for the channel's lattice and spin–orbit shift and the glass's ε∞, which are VASP's.", "check_against_measurements": {"summary": "This method failed its check, against internal photoemission from one group on 12 channels and photoemission from seven groups on silicon. Between channels, a change in the insulator's conduction edge over the channel's valence edge was 0.68 eV off (root mean square), where 0.5 was allowed and predicting no change gives 0.70. A change of insulator was 0.69 eV off for electrons, against 0.64, and 0.87 for holes, against 0.92. Without silica, both were about twice as far off as predicting no change. Against internal photoemission, the conduction edges of insulators other than silica lay 0.5 eV too low on silicon, on average, and 0.5 eV too high on germanium. Barriers for holes were 0.7 eV too high on average, and Al₂O₃'s and HfO₂'s on silicon 0.9 to 2.3 eV too high. Nine of the alloy channels weren't compared, SiGe among them. The channel's gap, which the barrier for electrons subtracts, is unchecked, as are the density, the permittivity and the bonds.", "properties": {}}, "caveats": ["The potential feels no long-range field, and it sets where the ions near the interface end up, and so the interface's dipole. Melting eight pairs again in r²SCAN moved their mean barriers by up to 0.7 eV, and the standard errors leave that out.", "A stack has a gap if r²SCAN gives it over 0.3 eV at its one k-point. The others are averaged in, and the mean is unsound if they are the majority.", "By our own rule, a cell is partly crystallised if its cations' strongest Bragg peak is over half a perfect crystal's. Glassy ones have 0.15 to 0.4 of it, and some lie between.", "The hybrid's gaps of these glasses can miss those of real films by about 2 eV either way. Silica's is 9.9 eV against a measured 8.9 (Afanas'ev and Stesmans, 2000)."], "this_stack": {"electron_barrier_ev": 4.096, "hole_barrier_ev": 5.218, "r2scan_gap_at_one_k_point_ev": 0.802}, "mean_of_all_stacks": {"electron_barrier_ev": 3.884, "hole_barrier_ev": 5.429, "percent_with_a_gap": 70.0}, "partly_crystallised": false, "strongest_bragg_peak_of_the_cations": 0.166, "mean_atom_of_the_channel_faces": {"bonds_to_insulator_anions": 1.875, "bonds_to_insulator_cations": 0.125, "bonds_along_the_face": 0.0, "share_with_under_four_bonds": 0.188}, "largest_force_left_ev_angstrom": 0.071, "quench_ps": 13.8, "structure_from_learned_potential": {"lattice_angstrom": [[12.272, 0.0, 0.0], [0.0, 12.272, 0.0], [0.0, 0.0, 34.756]], "sites_fractional": [["Ga", 0.954, 0.9704, 0.4469], ["Ga", 0.2451, 0.2226, 0.4269], ["Ga", 0.0216, 0.5187, 0.4298], ["Ga", 0.285, 0.7854, 0.4376], ["Ga", 0.3834, 0.0296, 0.4574], ["Ga", 0.739, 0.24, 0.4516], ["Ga", 0.5048, 0.5348, 0.4327], ["Ga", 0.7748, 0.7639, 0.4469], ["Sb", 0.1115, 0.3584, 0.3917], ["Sb", 0.3952, 0.119, 0.3893], ["Sb", 0.1159, 0.878, 0.4002], ["Sb", 0.3664, 0.6358, 0.3903], ["Sb", 0.6316, 0.3802, 0.4024], ["Sb", 0.8574, 0.1171, 0.4013], ["Sb", 0.6158, 0.8809, 0.4088], ["Sb", 0.8833, 0.6411, 0.3925], ["Ga", 0.9853, 0.237, 0.3516], ["Ga", 0.247, 0.9984, 0.3535], ["Ga", 0.0084, 0.7576, 0.3504], ["Ga", 0.2417, 0.4911, 0.3524], ["Ga", 0.5133, 0.2614, 0.3522], ["Ga", 0.7351, 0.9853, 0.3564], ["Ga", 0.513, 0.7599, 0.3549], ["Ga", 0.7564, 0.5055, 0.3541], ["Sb", 0.125, 0.125, 0.309], ["Sb", 0.375, 0.375, 0.309], ["Sb", 0.125, 0.625, 0.309], ["Sb", 0.375, 0.875, 0.309], ["Sb", 0.625, 0.125, 0.309], ["Sb", 0.875, 0.375, 0.309], ["Sb", 0.625, 0.625, 0.309], ["Sb", 0.875, 0.875, 0.309], ["Ga", 0.0, 0.0, 0.2648], ["Ga", 0.25, 0.25, 0.2648], ["Ga", 0.0, 0.5, 0.2648], ["Ga", 0.25, 0.75, 0.2648], ["Ga", 0.5, 0.0, 0.2648], ["Ga", 0.75, 0.25, 0.2648], ["Ga", 0.5, 0.5, 0.2648], ["Ga", 0.75, 0.75, 0.2648], ["Sb", 0.125, 0.375, 0.2207], ["Sb", 0.375, 0.125, 0.2207], ["Sb", 0.125, 0.875, 0.2207], ["Sb", 0.375, 0.625, 0.2207], ["Sb", 0.625, 0.375, 0.2207], ["Sb", 0.875, 0.125, 0.2207], ["Sb", 0.625, 0.875, 0.2207], ["Sb", 0.875, 0.625, 0.2207], ["Ga", 0.0, 0.25, 0.1765], ["Ga", 0.25, 0.0, 0.1765], ["Ga", 0.0, 0.75, 0.1765], ["Ga", 0.25, 0.5, 0.1765], ["Ga", 0.5, 0.25, 0.1765], ["Ga", 0.75, 0.0, 0.1765], ["Ga", 0.5, 0.75, 0.1765], ["Ga", 0.75, 0.5, 0.1765], ["Sb", 0.125, 0.125, 0.1324], ["Sb", 0.375, 0.375, 0.1324], ["Sb", 0.125, 0.625, 0.1324], ["Sb", 0.375, 0.875, 0.1324], ["Sb", 0.625, 0.125, 0.1324], ["Sb", 0.875, 0.375, 0.1324], ["Sb", 0.625, 0.625, 0.1324], ["Sb", 0.875, 0.875, 0.1324], ["Ga", 1.0, 0.0028, 0.0874], ["Ga", 0.2514, 0.2515, 0.088], ["Ga", 0.9998, 0.4934, 0.0889], ["Ga", 0.2489, 0.7528, 0.0889], ["Ga", 0.4997, 0.9974, 0.0859], ["Ga", 0.7493, 0.261, 0.0856], ["Ga", 0.4968, 0.4974, 0.0869], ["Ga", 0.7537, 0.7501, 0.0921], ["Sb", 0.1213, 0.3671, 0.0431], ["Sb", 0.3834, 0.1371, 0.0429], ["Sb", 0.1313, 0.8785, 0.0438], ["Sb", 0.3647, 0.6254, 0.0429], ["Sb", 0.6278, 0.3956, 0.0395], ["Sb", 0.8923, 0.1411, 0.0438], ["Sb", 0.6401, 0.8652, 0.0438], ["Sb", 0.8757, 0.6292, 0.0496], ["Ga", 0.0442, 0.2267, 0.9908], ["Ga", 0.3047, 0.9651, 0.0085], ["Ga", 0.0007, 0.7449, 0.0051], ["Ga", 0.1866, 0.5489, 0.0118], ["Ga", 0.5393, 0.2278, 0.9996], ["Ga", 0.74, 0.0327, 0.0089], ["Ga", 0.457, 0.7433, 0.9878], ["Ga", 0.6973, 0.6005, 0.0081], ["O", 0.4515, 0.0162, 0.909], ["O", 0.2301, 0.6328, 0.6615], ["O", 0.2419, 0.1999, 0.7302], ["O", 0.5561, 0.7893, 0.5759], ["O", 0.1602, 0.7879, 0.7045], ["Si", 0.8651, 0.8838, 0.5295], ["O", 0.5631, 0.6159, 0.4732], ["O", 0.1718, 0.06, 0.7991], ["O", 0.7291, 0.2283, 0.9385], ["O", 0.6663, 0.1479, 0.7463], ["Si", 0.3536, 0.4171, 0.8144], ["O", 0.3704, 0.5182, 0.784], ["O", 0.7389, 0.64, 0.8183], ["Si", 0.0977, 0.0571, 0.6317], ["Si", 0.719, 0.6925, 0.7012], ["Si", 0.6771, 0.4457, 0.5375], ["Si", 0.2343, 0.5877, 0.8542], ["O", 0.6847, 0.9134, 0.6193], ["Si", 0.2305, 0.2347, 0.685], ["Si", 0.9205, 0.9355, 0.9516], ["O", 0.231, 0.6654, 0.9383], ["O", 0.1503, 0.5814, 0.4478], ["Si", 0.3312, 0.2292, 0.7636], ["Si", 0.9743, 0.4014, 0.928], ["O", 0.6915, 0.5607, 0.888], ["O", 0.5214, 0.9308, 0.6687], ["Si", 0.3213, 0.3971, 0.4951], ["O", 0.2913, 0.0357, 0.8614], ["O", 0.1821, 0.1384, 0.5244], ["Si", 0.9447, 0.531, 0.5796], ["Si", 0.3234, 0.9853, 0.9034], ["O", 0.9568, 0.7966, 0.5414], ["Si", 0.7719, 0.7376, 0.7887], ["O", 0.0316, 0.0426, 0.4826], ["O", 0.7601, 0.2602, 0.6924], ["O", 0.8741, 0.1341, 0.8964], ["Si", 0.6007, 0.8419, 0.8307], ["O", 0.3807, 0.8836, 0.4563], ["Si", 0.918, 0.0801, 0.8105], ["O", 0.9662, 0.2897, 0.7047], ["O", 0.0268, 0.6245, 0.7039], ["O", 0.631, 0.7621, 0.8664], ["O", 0.2291, 0.0834, 0.4552], ["O", 0.1748, 0.0572, 0.5936], ["Si", 0.4377, 0.7386, 0.5682], ["O", 0.3404, 0.7277, 0.7649], ["Si", 0.4683, 0.2873, 0.6952], ["Si", 0.2933, 0.0365, 0.8145], ["O", 0.4389, 0.2727, 0.7406], ["O", 0.3293, 0.6676, 0.8717], ["O", 0.0755, 0.6328, 0.5168], ["O", 0.0118, 0.7044, 0.9253], ["Si", 0.7246, 0.5751, 0.6067], ["Si", 0.1558, 0.6564, 0.7005], ["O", 0.7268, 0.1979, 0.5007], ["O", 0.4649, 0.3623, 0.83], ["O", 0.6828, 0.5543, 0.5632], ["Si", 0.7229, 0.6665, 0.8638], ["Si", 0.0934, 0.9997, 0.7687], ["Si", 0.2822, 0.6137, 0.7737], ["O", 0.6687, 0.4273, 0.9456], ["O", 0.4339, 0.1127, 0.4964], ["O", 0.3689, 0.7076, 0.6062], ["O", 0.5148, 0.1612, 0.8574], ["Si", 0.5484, 0.0497, 0.8791], ["O", 0.9376, 0.4792, 0.4701], ["O", 0.0061, 0.2828, 0.6298], ["Si", 0.249, 0.8183, 0.5259], ["O", 0.6207, 0.1062, 0.9971], ["O", 0.7033, 0.0411, 0.6808], ["O", 0.8134, 0.0237, 0.9555], ["O", 0.9577, 0.3198, 0.9636], ["Si", 0.179, 0.9123, 0.6918], ["Si", 0.7468, 0.5215, 0.9282], ["O", 0.5612, 0.192, 0.5496], ["O", 0.3334, 0.9181, 0.8006], ["Si", 0.1093, 0.6122, 0.9282], ["O", 0.7717, 0.1386, 0.5743], ["O", 0.8565, 0.8863, 0.4808], ["O", 0.8532, 0.4615, 0.7183], ["Si", 0.4079, 0.8326, 0.7775], ["O", 0.919, 0.9584, 0.8286], ["O", 0.0883, 0.1403, 0.9023], ["O", 0.4161, 0.8842, 0.9937], ["O", 0.4367, 0.5598, 0.6534], ["Si", 0.224, 0.1555, 0.568], ["O", 0.7933, 0.1179, 0.8061], ["Si", 0.4979, 0.5562, 0.5075], ["O", 0.6182, 0.3271, 0.8824], ["Si", 0.9792, 0.8462, 0.8149], ["O", 0.3042, 0.8555, 0.907], ["O", 0.1289, 0.5924, 0.8808], ["Si", 0.1218, 0.093, 0.944], ["Si", 0.7285, 0.2084, 0.7815], ["O", 0.9703, 0.069, 0.6154], ["Si", 0.0306, 0.3473, 0.6694], ["O", 0.1592, 0.3456, 0.6795], ["O", 0.0767, 0.4828, 0.9369], ["O", 0.368, 0.829, 0.5442], ["O", 0.9799, 0.0683, 0.7691], ["O", 0.2045, 0.9282, 0.5063], ["O", 0.6004, 0.7304, 0.01], ["Si", 0.9022, 0.1034, 0.5757], ["O", 0.7466, 0.4557, 0.498], ["O", 0.9056, 0.8471, 0.9846], ["O", 0.3648, 0.1285, 0.7918], ["O", 0.7122, 0.3369, 0.5599], ["O", 0.7437, 0.6988, 0.7463], ["Si", 0.9479, 0.7692, 0.8919], ["O", 0.9852, 0.4692, 0.6617], ["O", 0.1648, 0.7791, 0.5589], ["O", 0.017, 0.4228, 0.5742], ["Si", 0.6285, 0.312, 0.9285], ["O", 0.8885, 0.5568, 0.5391], ["O", 0.551, 0.4468, 0.5252], ["Si", 0.3294, 0.725, 0.9138], ["Si", 0.3561, 0.6631, 0.6503], ["O", 0.642, 0.5106, 0.6346], ["O", 0.2343, 0.4885, 0.5121], ["Si", 0.4215, 0.878, 0.6926], ["Si", 0.9217, 0.5503, 0.6917], ["Si", 0.8467, 0.3275, 0.7199], ["O", 0.5565, 0.1958, 0.6825], ["O", 0.383, 0.3141, 0.5239], ["O", 0.8167, 0.294, 0.7636], ["Si", 0.6535, 0.9261, 0.6649], ["O", 0.1064, 0.9413, 0.6539], ["O", 0.4464, 0.6317, 0.5403], ["O", 0.8052, 0.6599, 0.4818], ["O", 0.9892, 0.3254, 0.8893], ["O", 0.2854, 0.3248, 0.7911], ["Si", 0.1792, 0.5966, 0.4921], ["O", 0.1695, 0.271, 0.5808], ["O", 0.1407, 0.9912, 0.7261], ["Si", 0.9835, 0.1963, 0.8812], ["O", 0.0218, 0.7887, 0.8539], ["O", 0.2526, 0.7175, 0.4918], ["Si", 0.0401, 0.2982, 0.5854], ["O", 0.8678, 0.4758, 0.9199], ["O", 0.2847, 0.4647, 0.8503], ["O", 0.452, 0.8868, 0.7378], ["O", 0.611, 0.6156, 0.6963], ["O", 0.913, 0.8873, 0.909], ["O", 0.6659, 0.0567, 0.9004], ["O", 0.8452, 0.5226, 0.6099], ["O", 0.0204, 0.6371, 0.5892], ["O", 0.1604, 0.1436, 0.6608], ["O", 0.9048, 0.0001, 0.5465], ["O", 0.9846, 0.1687, 0.836], ["Si", 0.5545, 0.5221, 0.6696], ["O", 0.8995, 0.7652, 0.7917], ["O", 0.5194, 0.2725, 0.9497], ["Si", 0.6926, 0.2113, 0.546], ["O", 0.246, 0.0406, 0.9386], ["O", 0.3555, 0.1519, 0.568], ["O", 0.5278, 0.405, 0.689], ["O", 0.203, 0.6261, 0.8108], ["O", 0.8254, 0.6367, 0.6801], ["O", 0.0878, 0.631, 0.9851], ["O", 0.7056, 0.8468, 0.802], ["O", 0.8378, 0.7086, 0.8803], ["O", 0.9683, 0.2113, 0.5605], ["O", 0.4401, 0.707, 0.9378], ["O", 0.3552, 0.2641, 0.6712], ["O", 0.5037, 0.7914, 0.8053], ["O", 0.0754, 0.8769, 0.7853], ["O", 0.6986, 0.8168, 0.6863], ["O", 0.3069, 0.9388, 0.6832], ["Si", 0.7671, 0.1132, 0.9218], ["Si", 0.681, 0.8151, 0.5882], ["Si", 0.157, 0.0469, 0.4931], ["O", 0.6449, 0.27, 0.8095], ["O", 0.746, 0.6173, 0.9596], ["Si", 0.5589, 0.2805, 0.8444], ["Si", 0.6737, 0.1596, 0.6998], ["O", 0.2766, 0.3315, 0.4598], ["O", 0.409, 0.4908, 0.4785], ["O", 0.7273, 0.7069, 0.6099], ["O", 0.7503, 0.8486, 0.5497], ["Si", 0.0515, 0.7134, 0.5529], ["O", 0.2135, 0.5892, 0.7351], ["Si", 0.8486, 0.5426, 0.4952], ["O", 0.5619, 0.959, 0.8459], ["O", 0.4041, 0.7529, 0.6797], ["O", 0.0372, 0.9966, 0.9566], ["Si", 0.4361, 0.1921, 0.5332]]}, "structure_after_r2scan": {"lattice_angstrom": [[12.272, 0.0, 0.0], [0.0, 12.272, 0.0], [0.0, 0.0, 34.756]], "sites_fractional": [["Ga", 0.9544, 0.9716, 0.447], ["Ga", 0.2421, 0.2252, 0.429], ["Ga", 0.0238, 0.5148, 0.4291], ["Ga", 0.2857, 0.7862, 0.4378], ["Ga", 0.3826, 0.0303, 0.4585], ["Ga", 0.7389, 0.2393, 0.4517], ["Ga", 0.5037, 0.5299, 0.4308], ["Ga", 0.7796, 0.761, 0.446], ["Sb", 0.1123, 0.3563, 0.3913], ["Sb", 0.393, 0.1243, 0.3912], ["Sb", 0.1163, 0.8785, 0.4013], ["Sb", 0.3662, 0.6366, 0.3905], ["Sb", 0.6333, 0.3791, 0.4025], ["Sb", 0.8558, 0.1163, 0.4018], ["Sb", 0.6185, 0.8781, 0.41], ["Sb", 0.8882, 0.6413, 0.3922], ["Ga", 0.9841, 0.2357, 0.3516], ["Ga", 0.2477, 0.0005, 0.3541], ["Ga", 0.011, 0.76, 0.35], ["Ga", 0.2419, 0.4917, 0.3524], ["Ga", 0.5136, 0.2609, 0.3522], ["Ga", 0.7337, 0.9842, 0.3561], ["Ga", 0.5136, 0.7605, 0.3548], ["Ga", 0.7578, 0.5065, 0.354], ["Sb", 0.125, 0.125, 0.309], ["Sb", 0.375, 0.375, 0.309], ["Sb", 0.125, 0.625, 0.309], ["Sb", 0.375, 0.875, 0.309], ["Sb", 0.625, 0.125, 0.309], ["Sb", 0.875, 0.375, 0.309], ["Sb", 0.625, 0.625, 0.309], ["Sb", 0.875, 0.875, 0.309], ["Ga", 0.0, 0.0, 0.2648], ["Ga", 0.25, 0.25, 0.2648], ["Ga", 0.0, 0.5, 0.2648], ["Ga", 0.25, 0.75, 0.2648], ["Ga", 0.5, 0.0, 0.2648], ["Ga", 0.75, 0.25, 0.2648], ["Ga", 0.5, 0.5, 0.2648], ["Ga", 0.75, 0.75, 0.2648], ["Sb", 0.125, 0.375, 0.2207], ["Sb", 0.375, 0.125, 0.2207], ["Sb", 0.125, 0.875, 0.2207], ["Sb", 0.375, 0.625, 0.2207], ["Sb", 0.625, 0.375, 0.2207], ["Sb", 0.875, 0.125, 0.2207], ["Sb", 0.625, 0.875, 0.2207], ["Sb", 0.875, 0.625, 0.2207], ["Ga", 0.0, 0.25, 0.1765], ["Ga", 0.25, 0.0, 0.1765], ["Ga", 0.0, 0.75, 0.1765], ["Ga", 0.25, 0.5, 0.1765], ["Ga", 0.5, 0.25, 0.1765], ["Ga", 0.75, 0.0, 0.1765], ["Ga", 0.5, 0.75, 0.1765], ["Ga", 0.75, 0.5, 0.1765], ["Sb", 0.125, 0.125, 0.1324], ["Sb", 0.375, 0.375, 0.1324], ["Sb", 0.125, 0.625, 0.1324], ["Sb", 0.375, 0.875, 0.1324], ["Sb", 0.625, 0.125, 0.1324], ["Sb", 0.875, 0.375, 0.1324], ["Sb", 0.625, 0.625, 0.1324], ["Sb", 0.875, 0.875, 0.1324], ["Ga", 0.999, 0.0038, 0.0877], ["Ga", 0.2499, 0.2532, 0.0884], ["Ga", 0.9995, 0.4928, 0.0883], ["Ga", 0.2476, 0.7527, 0.0893], ["Ga", 0.4984, 0.9987, 0.0866], ["Ga", 0.7499, 0.2618, 0.085], ["Ga", 0.4957, 0.497, 0.087], ["Ga", 0.7551, 0.7485, 0.0922], ["Sb", 0.12, 0.3656, 0.0419], ["Sb", 0.3817, 0.1385, 0.0435], ["Sb", 0.1274, 0.8765, 0.0442], ["Sb", 0.3611, 0.6239, 0.0436], ["Sb", 0.6251, 0.3958, 0.0387], ["Sb", 0.8914, 0.1398, 0.0429], ["Sb", 0.6396, 0.8664, 0.0451], ["Sb", 0.8735, 0.627, 0.0483], ["Ga", 0.0421, 0.2252, 0.9894], ["Ga", 0.3042, 0.9621, 0.0137], ["Ga", 0.9979, 0.7449, 0.0046], ["Ga", 0.1845, 0.5483, 0.0113], ["Ga", 0.5357, 0.2258, 0.9995], ["Ga", 0.737, 0.0319, 0.009], ["Ga", 0.4537, 0.7435, 0.9897], ["Ga", 0.693, 0.6, 0.0086], ["O", 0.445, 0.0126, 0.9085], ["O", 0.2241, 0.6288, 0.6615], ["O", 0.2363, 0.1959, 0.7293], ["O", 0.5503, 0.784, 0.5757], ["O", 0.1546, 0.7841, 0.7046], ["Si", 0.8599, 0.8819, 0.5288], ["O", 0.5577, 0.6119, 0.4716], ["O", 0.1666, 0.0574, 0.798], ["O", 0.7227, 0.2256, 0.9393], ["O", 0.6588, 0.1433, 0.7449], ["Si", 0.346, 0.4103, 0.8139], ["O", 0.3615, 0.5084, 0.7824], ["O", 0.7325, 0.6374, 0.8168], ["Si", 0.0939, 0.052, 0.631], ["Si", 0.7123, 0.6895, 0.6998], ["Si", 0.6751, 0.4446, 0.535], ["Si", 0.233, 0.5862, 0.8543], ["O", 0.6792, 0.9104, 0.6177], ["Si", 0.2242, 0.2311, 0.6842], ["Si", 0.9137, 0.9341, 0.9502], ["O", 0.2267, 0.6632, 0.9387], ["O", 0.1512, 0.577, 0.4483], ["Si", 0.3266, 0.2234, 0.7623], ["Si", 0.9645, 0.4019, 0.9278], ["O", 0.6845, 0.5554, 0.8866], ["O", 0.5144, 0.9292, 0.6666], ["Si", 0.313, 0.3973, 0.4973], ["O", 0.2911, 0.0249, 0.858], ["O", 0.1812, 0.1356, 0.5252], ["Si", 0.9404, 0.5261, 0.5787], ["Si", 0.3175, 0.9811, 0.9013], ["O", 0.9497, 0.795, 0.5426], ["Si", 0.7649, 0.736, 0.7876], ["O", 0.0289, 0.0448, 0.4833], ["O", 0.7522, 0.2562, 0.691], ["O", 0.8652, 0.1345, 0.8949], ["Si", 0.594, 0.8379, 0.8302], ["O", 0.3791, 0.884, 0.458], ["Si", 0.9108, 0.0801, 0.8094], ["O", 0.9578, 0.2868, 0.7044], ["O", 0.0197, 0.6211, 0.7027], ["O", 0.6267, 0.758, 0.8656], ["O", 0.2275, 0.0825, 0.4556], ["O", 0.174, 0.0522, 0.5938], ["Si", 0.4323, 0.733, 0.5671], ["O", 0.3429, 0.7169, 0.7617], ["Si", 0.4621, 0.2839, 0.6939], ["Si", 0.2891, 0.0282, 0.8113], ["O", 0.4325, 0.2713, 0.7395], ["O", 0.3298, 0.661, 0.8732], ["O", 0.0689, 0.6348, 0.5154], ["O", 0.0072, 0.7038, 0.9249], ["Si", 0.7195, 0.5729, 0.6043], ["Si", 0.1488, 0.6528, 0.7001], ["O", 0.7221, 0.1946, 0.5004], ["O", 0.4579, 0.3586, 0.8303], ["O", 0.6797, 0.5535, 0.5607], ["Si", 0.7174, 0.6613, 0.8624], ["Si", 0.0865, 0.9976, 0.7679], ["Si", 0.2779, 0.6083, 0.7727], ["O", 0.6571, 0.4242, 0.9447], ["O", 0.4306, 0.115, 0.4976], ["O", 0.3634, 0.6971, 0.6047], ["O", 0.5064, 0.1566, 0.8564], ["Si", 0.5413, 0.0463, 0.8786], ["O", 0.9357, 0.4745, 0.4682], ["O", 0.9989, 0.2775, 0.6298], ["Si", 0.2437, 0.817, 0.5263], ["O", 0.6153, 0.1029, 0.9989], ["O", 0.6971, 0.0368, 0.6795], ["O", 0.8082, 0.0234, 0.9546], ["O", 0.9534, 0.317, 0.9627], ["Si", 0.1733, 0.9083, 0.6915], ["Si", 0.7341, 0.5203, 0.9282], ["O", 0.5585, 0.1947, 0.5507], ["O", 0.3224, 0.9094, 0.7955], ["Si", 0.1046, 0.611, 0.928], ["O", 0.7686, 0.1392, 0.5744], ["O", 0.8564, 0.8839, 0.4803], ["O", 0.8442, 0.4587, 0.7167], ["Si", 0.4042, 0.825, 0.775], ["O", 0.9136, 0.9593, 0.8284], ["O", 0.0789, 0.1468, 0.9003], ["O", 0.4158, 0.8843, 0.9975], ["O", 0.4291, 0.5542, 0.6542], ["Si", 0.2223, 0.1522, 0.5687], ["O", 0.7856, 0.1149, 0.8045], ["Si", 0.4925, 0.5517, 0.5056], ["O", 0.6133, 0.3195, 0.8818], ["Si", 0.972, 0.8461, 0.8147], ["O", 0.2984, 0.8518, 0.9068], ["O", 0.127, 0.5931, 0.8806], ["Si", 0.1151, 0.0931, 0.9409], ["Si", 0.7196, 0.2048, 0.7801], ["O", 0.9673, 0.0649, 0.6143], ["Si", 0.023, 0.3428, 0.669], ["O", 0.1515, 0.3412, 0.6795], ["O", 0.0684, 0.4822, 0.9356], ["O", 0.3623, 0.8265, 0.5451], ["O", 0.9737, 0.0672, 0.7683], ["O", 0.1997, 0.9266, 0.5066], ["O", 0.5975, 0.7312, 0.0124], ["Si", 0.8983, 0.1015, 0.5749], ["O", 0.743, 0.4539, 0.4952], ["O", 0.9036, 0.8489, 0.9845], ["O", 0.362, 0.1192, 0.7887], ["O", 0.7121, 0.3377, 0.5581], ["O", 0.7387, 0.6984, 0.7448], ["Si", 0.9403, 0.7653, 0.8913], ["O", 0.9786, 0.465, 0.6611], ["O", 0.1587, 0.7774, 0.559], ["O", 0.0162, 0.4197, 0.5754], ["Si", 0.6211, 0.3074, 0.9281], ["O", 0.886, 0.5454, 0.5377], ["O", 0.5489, 0.4436, 0.5231], ["Si", 0.3261, 0.7223, 0.9147], ["Si", 0.3497, 0.6577, 0.6492], ["O", 0.6341, 0.511, 0.6322], ["O", 0.2322, 0.4934, 0.5149], ["Si", 0.4169, 0.8742, 0.6909], ["Si", 0.9144, 0.5471, 0.6904], ["Si", 0.8376, 0.3247, 0.7186], ["O", 0.5484, 0.1901, 0.6816], ["O", 0.379, 0.3157, 0.5256], ["O", 0.8061, 0.292, 0.7622], ["Si", 0.6464, 0.9229, 0.6629], ["O", 0.1018, 0.9364, 0.6533], ["O", 0.4427, 0.6279, 0.5387], ["O", 0.8062, 0.6579, 0.4819], ["O", 0.9726, 0.3292, 0.888], ["O", 0.28, 0.3143, 0.7918], ["Si", 0.1762, 0.5972, 0.4926], ["O", 0.166, 0.2662, 0.5823], ["O", 0.1328, 0.9875, 0.7254], ["Si", 0.9726, 0.2, 0.8796], ["O", 0.0147, 0.7888, 0.8538], ["O", 0.249, 0.7172, 0.4923], ["Si", 0.0367, 0.2943, 0.5857], ["O", 0.8578, 0.478, 0.9235], ["O", 0.2775, 0.4611, 0.8494], ["O", 0.4525, 0.8786, 0.7359], ["O", 0.6065, 0.6094, 0.6956], ["O", 0.8988, 0.8811, 0.9085], ["O", 0.6584, 0.056, 0.9001], ["O", 0.8393, 0.5191, 0.6088], ["O", 0.0146, 0.6334, 0.5882], ["O", 0.1547, 0.139, 0.6605], ["O", 0.898, 0.9986, 0.5457], ["O", 0.9745, 0.172, 0.8344], ["Si", 0.5492, 0.5179, 0.6681], ["O", 0.8919, 0.7654, 0.7916], ["O", 0.5128, 0.2662, 0.9493], ["Si", 0.6899, 0.2114, 0.5457], ["O", 0.2376, 0.0414, 0.9337], ["O", 0.3537, 0.1518, 0.5694], ["O", 0.5251, 0.3996, 0.6872], ["O", 0.2054, 0.6287, 0.811], ["O", 0.8192, 0.6346, 0.6789], ["O", 0.0836, 0.6288, 0.985], ["O", 0.6974, 0.8442, 0.801], ["O", 0.8335, 0.6998, 0.8792], ["O", 0.9658, 0.2086, 0.56], ["O", 0.4355, 0.7088, 0.9396], ["O", 0.3483, 0.2619, 0.6702], ["O", 0.4958, 0.7879, 0.8052], ["O", 0.068, 0.8756, 0.785], ["O", 0.6889, 0.8127, 0.6846], ["O", 0.3014, 0.9357, 0.684], ["Si", 0.7606, 0.1118, 0.9212], ["Si", 0.6756, 0.8119, 0.5866], ["Si", 0.1548, 0.0464, 0.4932], ["O", 0.636, 0.2651, 0.8083], ["O", 0.7255, 0.6183, 0.9586], ["Si", 0.5519, 0.2756, 0.8438], ["Si", 0.6663, 0.1552, 0.6984], ["O", 0.2516, 0.3285, 0.4659], ["O", 0.402, 0.4851, 0.4776], ["O", 0.724, 0.7045, 0.6082], ["O", 0.7435, 0.8469, 0.5481], ["Si", 0.0455, 0.7118, 0.5524], ["O", 0.2029, 0.5854, 0.7355], ["Si", 0.8475, 0.5382, 0.4934], ["O", 0.5553, 0.9543, 0.8459], ["O", 0.3985, 0.7503, 0.6771], ["O", 0.0306, 0.9952, 0.9521], ["Si", 0.4331, 0.194, 0.5345]]}, "definitions": "The barrier for holes is the channel's valence edge less the insulator's, and that for electrons is the insulator's conduction edge less the channel's. By our own rule, the glass's valence edge passes over one filled level for every 20 anions, which in oxides usually puts it 0.2 to 0.7 eV under the highest, and with nitrogen can put it further. Its conduction edge passes over up to as many empty levels that are spread over fewer than ten atoms.", "run_times": ["r²SCAN and HSE06 on the channel's crystal in our DFT code (8 atoms): 64 s on 16 vCPUs (AMD EPYC).", "melt, quench and vibrations of the glass with PET-MAD, 6 runs (117 atoms): 2,438 to 2,602 s each on 4 vCPUs (AMD EPYC).", "r²SCAN relaxation of the glass in our DFT code, 6 runs (117 atoms): 114 to 294 s each on 16 vCPUs (AMD EPYC, Intel Xeon).", "levels of the glass in our DFT code, once with HSE06 and twice with dielectric-dependent PBE0, 6 runs (117 atoms): 205 to 374 s each on 16 vCPUs (AMD EPYC, Intel Xeon).", "melt and quench of the insulator on the channel with PET-MAD, 10 runs (274 atoms): 615 to 1,414 s each on 16 vCPUs (AMD EPYC, Intel Xeon).", "r²SCAN relaxation of the stack in our DFT code, 10 runs (274 atoms): 260 to 654 s each on 16 vCPUs (AMD EPYC, Intel Xeon)."]}